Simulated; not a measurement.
{"material": "monolayer antimonene on Hf(0001)", "family": "contacts to monolayer semiconductors", "design": {"channel": "antimonene", "contact": "Hf", "face": null}, "system": "monolayer antimonene on Hf(0001)", "channel": "antimonene", "contact": "Hf", "contact_structure": "hcp", "contact_face": "(0001)", "method": "One unstrained sheet on a slab of the contact, relaxed in r²SCAN+rVV10 by our DFT code, with 0.1 eV of Gaussian smearing, from a structure that the learned potential PET-MAD had chosen and relaxed. The free sheet's HSE06 band edges, with spin–orbit shifts from r²SCAN in VASP, are placed by the electrostatic potential at the sheet's innermost atoms. The values are the cells' weighted mean.", "check_against_measurements": {"summary": "Against published spectra of 18 monolayers on clean conductors (such as those of Bruix et al.), hole barriers were 0.20 eV off (root mean square, and 0.64 at worst), and the change from one channel to another 0.13 eV off, while three monolayer transistors' electron barriers (Xing et al. and Liu et al.) were 0.16 to 0.63 eV under the calculated ones. The change from one contact to another is much less sure: in those spectra it was 0.23 eV off, no better than predicting no change (0.20), and in devices, mostly of thicker flakes that were calculated as one sheet, it was 0.34 eV off against 0.42, a gain that rests on one laboratory's series, with only 5 of 14 large calculated changes measured at half their size or more. One more measured contact gave no result, as its relaxation didn't settle. A later comparison, with one spectrum each of MoSSe, WSSe, PtTe₂, phosphorene, arsenene and PbI₂ (such as that of Sakano et al.), was worse: their hole barriers were 0.38 eV off (0.73 for phosphorene), and a change of channel 0.41 eV, against 0.73 for predicting none. Beyond those, only the dichalcogenides of Mo and W, PtSe₂, InSe and GaSe were compared. The other properties, the metallic compounds and most of the other contacts weren't.", "properties": {"electron barrier": {"bar": "missed, with an error of 0.23 eV in a change of contact in spectra, against 0.20 for predicting no change, though it met the bar in devices and, over all the spectra, for a change of channel", "least_change_taken_as_resolved": "0.45 eV"}, "hole barrier": {"bar": "missed, with an error of 0.23 eV in a change of contact in spectra, against 0.20 for predicting no change, though it met the bar in devices and, over all the spectra, for a change of channel", "least_change_taken_as_resolved": "0.45 eV"}}, "failed": {"a barrier's change between two contacts, against spectra": "an error in a change of 0.23 eV, against a bar of 0.40 and 0.20 for predicting no change, though it beat that against devices"}}, "limits": "This is an ideal, clean and static contact to an undoped sheet, unlike a metal that is evaporated straight onto one. The free sheet's edges are moved rigidly, which leaves out the contact's screening of the gap and the mixing of their states. Barriers read from transistors can be far lower. Only pure Fe, Co and Ni have spin, and no charge density wave is looked for, though a contact's free top layer can relax into one. The sheet can shift one thin slab's work function by up to about 0.3 eV.", "caution": "Some of these results are doubtful; see the notes after them.", "definitions": "The electron barrier is the sheet's conduction edge less the Fermi level, and the hole barrier the Fermi level less its valence edge. The spacing is between the two facing planes of atoms. The work of separation parts the two without letting either relax.", "free_sheet": {"structure": "buckled honeycomb", "lattice_A": [4.071, 4.071], "ionisation_energy_eV": 4.9, "electron_affinity_eV": 3.431}, "values": {"electron_barrier_eV": 0.756, "hole_barrier_eV": 0.714, "work_function_of_slab_underside_eV": 4.54, "vacuum_level_change_on_adding_sheet_eV": -0.262, "rigid_work_of_separation_J_per_m2": 1.683, "spacing_between_outer_planes_A": 2.589}, "cells": [{"contact_thickness": "4 planes", "contact_strains": [0.0055, 0.0055], "area_A2": 186.55, "weight": 0.5, "values": {"electron_barrier_eV": 0.75, "hole_barrier_eV": 0.72, "work_function_of_slab_underside_eV": 4.528, "vacuum_level_change_on_adding_sheet_eV": -0.254, "rigid_work_of_separation_J_per_m2": 1.658, "spacing_between_outer_planes_A": 2.596}, "largest_force_eV_per_A": 0.035, "structure_from_learned_potential": {"cell_A": [[-4.071, 14.101, 0.0], [-10.177, -10.576, 0.0], [0.0, 0.0, 25.94]], "symbols": ["Sb", "Sb", "Sb", "Sb", "Sb", "Sb", "Sb", "Sb", "Sb", "Sb", "Sb", "Sb", "Sb", "Sb", "Sb", "Sb", "Sb", "Sb", "Sb", "Sb", "Sb", "Sb", "Sb", "Sb", "Sb", "Sb", "Hf", "Hf", "Hf", "Hf", "Hf", "Hf", "Hf", "Hf", "Hf", "Hf", "Hf", "Hf", "Hf", "Hf", "Hf", "Hf", "Hf", "Hf", "Hf", "Hf", "Hf", "Hf", "Hf", "Hf", "Hf", "Hf", "Hf", "Hf", "Hf", "Hf", "Hf", "Hf", "Hf", "Hf", "Hf", "Hf", "Hf", "Hf", "Hf", "Hf", "Hf", "Hf", "Hf", "Hf", "Hf", "Hf", "Hf", "Hf", "Hf", "Hf", "Hf", "Hf", "Hf", "Hf", "Hf", "Hf", "Hf", "Hf", "Hf", "Hf", "Hf", "Hf", "Hf", "Hf", "Hf", "Hf", "Hf", "Hf", "Hf", "Hf", "Hf", "Hf", "Hf", "Hf", "Hf", "Hf", "Hf", "Hf", "Hf", "Hf", "Hf", "Hf", "Hf", "Hf"], "positions_A": [[-20.77, -5.215, 17.023], [-18.742, -4.197, 18.855], [-22.757, -1.654, 17.01], [-20.746, -0.725, 18.807], [-24.891, 2.056, 17.107], [-22.729, 3.05, 18.66], [-18.777, -1.822, 17.086], [-16.784, -0.386, 18.783], [-20.69, 1.733, 17.065], [-18.688, 3.1, 18.7], [-22.8, 5.425, 17.021], [-20.673, 6.457, 18.743], [-16.646, 1.968, 17.032], [-14.602, 3.178, 18.82], [-18.464, 5.423, 17.058], [-16.384, 6.631, 18.841], [-20.68, 8.851, 17.198], [-18.645, 10.133, 18.94], [-12.647, 2.038, 17.017], [-10.643, 3.087, 18.803], [-14.493, 5.425, 17.0], [-12.522, 6.576, 18.82], [-16.542, 8.992, 17.194], [-14.503, 10.19, 18.814], [-18.762, 12.527, 17.218], [-16.783, 13.864, 18.854], [0.016, -0.024, 14.533], [-1.49, 2.87, 14.491], [-3.183, 0.179, 14.492], [-4.919, -2.524, 14.496], [-6.658, -5.223, 14.494], [-8.431, -7.889, 14.56], [-2.927, 5.7, 14.43], [-4.666, 3.046, 14.45], [-6.398, 0.349, 14.494], [-8.15, -2.375, 14.498], [-9.924, -5.057, 14.453], [-4.349, 8.539, 14.419], [-6.095, 5.889, 14.429], [-7.846, 3.223, 14.463], [-9.616, 0.483, 14.484], [-11.35, -2.216, 14.446], [-5.777, 11.382, 14.453], [-7.525, 8.725, 14.442], [-9.264, 6.068, 14.492], [-11.04, 3.358, 14.54], [-12.783, 0.612, 14.479], [-1.648, -0.839, 12.022], [-3.101, 2.014, 12.022], [-4.846, -0.672, 12.022], [-6.59, -3.357, 12.022], [-8.335, -6.043, 12.022], [-10.08, -8.729, 12.022], [-4.555, 4.868, 12.022], [-6.3, 2.182, 12.022], [-8.044, -0.504, 12.022], [-9.789, -3.19, 12.022], [-11.533, -5.875, 12.022], [-6.009, 7.722, 12.022], [-7.754, 5.036, 12.022], [-9.498, 2.35, 12.022], [-11.243, -0.336, 12.022], [-2.811, 7.554, 12.022], [-7.463, 10.576, 12.022], [-9.207, 7.89, 12.022], [-10.952, 5.204, 12.022], [-12.696, 2.518, 12.022], [-4.264, 10.408, 12.022], [0.0, 0.0, 9.412], [-1.454, 2.854, 9.412], [-3.198, 0.168, 9.412], [-4.943, -2.518, 9.412], [-6.688, -5.204, 9.412], [-8.432, -7.89, 9.412], [-2.908, 5.708, 9.412], [-4.652, 3.022, 9.412], [-6.397, 0.336, 9.412], [-8.141, -2.35, 9.412], [-9.886, -5.036, 9.412], [-4.361, 8.561, 9.412], [-6.106, 5.875, 9.412], [-7.85, 3.19, 9.412], [-9.595, 0.504, 9.412], [-11.34, -2.182, 9.412], [-5.815, 11.415, 9.412], [-7.56, 8.729, 9.412], [-9.304, 6.043, 9.412], [-11.049, 3.357, 9.412], [-12.793, 0.672, 9.412], [-1.648, -0.839, 7.0], [-3.101, 2.014, 7.0], [-4.846, -0.672, 7.0], [-6.59, -3.357, 7.0], [-8.335, -6.043, 7.0], [-10.08, -8.729, 7.0], [-4.555, 4.868, 7.0], [-6.3, 2.182, 7.0], [-8.044, -0.504, 7.0], [-9.789, -3.19, 7.0], [-11.533, -5.875, 7.0], [-6.009, 7.722, 7.0], [-7.754, 5.036, 7.0], [-9.498, 2.35, 7.0], [-11.243, -0.336, 7.0], [-2.811, 7.554, 7.0], [-7.463, 10.576, 7.0], [-9.207, 7.89, 7.0], [-10.952, 5.204, 7.0], [-12.696, 2.518, 7.0], [-4.264, 10.408, 7.0]]}, "structure_after_dft": {"cell_A": [[-4.071, 14.101, 0.0], [-10.177, -10.576, 0.0], [0.0, 0.0, 25.94]], "symbols": ["Sb", "Sb", "Sb", "Sb", "Sb", "Sb", "Sb", "Sb", "Sb", "Sb", "Sb", "Sb", "Sb", "Sb", "Sb", "Sb", "Sb", "Sb", "Sb", "Sb", "Sb", "Sb", "Sb", "Sb", "Sb", "Sb", "Hf", "Hf", "Hf", "Hf", "Hf", "Hf", "Hf", "Hf", "Hf", "Hf", "Hf", "Hf", "Hf", "Hf", "Hf", "Hf", "Hf", "Hf", "Hf", "Hf", "Hf", "Hf", "Hf", "Hf", "Hf", "Hf", "Hf", "Hf", "Hf", "Hf", "Hf", "Hf", "Hf", "Hf", "Hf", "Hf", "Hf", "Hf", "Hf", "Hf", "Hf", "Hf", "Hf", "Hf", "Hf", "Hf", "Hf", "Hf", "Hf", "Hf", "Hf", "Hf", "Hf", "Hf", "Hf", "Hf", "Hf", "Hf", "Hf", "Hf", "Hf", "Hf", "Hf", "Hf", "Hf", "Hf", "Hf", "Hf", "Hf", "Hf", "Hf", "Hf", "Hf", "Hf", "Hf", "Hf", "Hf", "Hf", "Hf", "Hf", "Hf", "Hf", "Hf", "Hf"], "positions_A": [[-20.739, -5.214, 16.977], [-18.76, -4.076, 18.783], [-22.724, -1.714, 16.982], [-20.72, -0.625, 18.69], [-24.858, 1.88, 17.043], [-22.764, 3.05, 18.564], [-18.673, -1.71, 17.049], [-16.65, -0.391, 18.78], [-20.677, 1.836, 16.926], [-18.622, 3.122, 18.614], [-22.831, 5.439, 16.978], [-20.8, 6.553, 18.72], [-16.585, 1.939, 17.008], [-14.566, 3.16, 18.746], [-18.628, 5.463, 17.01], [-16.507, 6.575, 18.769], [-20.694, 8.939, 17.164], [-18.673, 10.102, 18.949], [-12.62, 1.965, 16.986], [-10.633, 3.089, 18.742], [-14.543, 5.436, 16.968], [-12.529, 6.536, 18.742], [-16.638, 8.953, 17.162], [-14.526, 10.016, 18.762], [-18.698, 12.444, 17.213], [-16.689, 13.774, 18.789], [0.008, -0.018, 14.526], [-1.488, 2.875, 14.452], [-3.209, 0.164, 14.482], [-4.927, -2.53, 14.443], [-6.67, -5.192, 14.476], [-8.436, -7.886, 14.564], [-2.93, 5.727, 14.374], [-4.666, 3.048, 14.384], [-6.391, 0.355, 14.46], [-8.166, -2.35, 14.456], [-9.926, -5.027, 14.434], [-4.368, 8.542, 14.374], [-6.084, 5.886, 14.372], [-7.826, 3.215, 14.436], [-9.598, 0.48, 14.464], [-11.354, -2.2, 14.362], [-5.805, 11.377, 14.408], [-7.53, 8.733, 14.371], [-9.271, 6.07, 14.445], [-11.047, 3.355, 14.53], [-12.79, 0.622, 14.422], [-1.648, -0.839, 12.044], [-3.101, 2.014, 12.044], [-4.846, -0.672, 12.044], [-6.59, -3.357, 12.044], [-8.335, -6.043, 12.044], [-10.08, -8.729, 12.044], [-4.555, 4.868, 12.044], [-6.3, 2.182, 12.044], [-8.044, -0.504, 12.044], [-9.789, -3.19, 12.044], [-11.533, -5.875, 12.044], [-6.009, 7.722, 12.044], [-7.754, 5.036, 12.044], [-9.498, 2.35, 12.044], [-11.243, -0.336, 12.044], [-2.811, 7.554, 12.044], [-7.463, 10.576, 12.044], [-9.207, 7.89, 12.044], [-10.952, 5.204, 12.044], [-12.696, 2.518, 12.044], [-4.264, 10.408, 12.044], [0.0, 0.0, 9.414], [-1.454, 2.854, 9.414], [-3.198, 0.168, 9.414], [-4.943, -2.518, 9.414], [-6.688, -5.204, 9.414], [-8.432, -7.89, 9.414], [-2.908, 5.708, 9.414], [-4.652, 3.022, 9.414], [-6.397, 0.336, 9.414], [-8.141, -2.35, 9.414], [-9.886, -5.036, 9.414], [-4.361, 8.561, 9.414], [-6.106, 5.875, 9.414], [-7.85, 3.19, 9.414], [-9.595, 0.504, 9.414], [-11.34, -2.182, 9.414], [-5.815, 11.415, 9.414], [-7.56, 8.729, 9.414], [-9.304, 6.043, 9.414], [-11.049, 3.357, 9.414], [-12.793, 0.672, 9.414], [-1.648, -0.839, 7.065], [-3.101, 2.014, 7.065], [-4.846, -0.672, 7.065], [-6.59, -3.357, 7.065], [-8.335, -6.043, 7.065], [-10.08, -8.729, 7.065], [-4.555, 4.868, 7.065], [-6.3, 2.182, 7.065], [-8.044, -0.504, 7.065], [-9.789, -3.19, 7.065], [-11.533, -5.875, 7.065], [-6.009, 7.722, 7.065], [-7.754, 5.036, 7.065], [-9.498, 2.35, 7.065], [-11.243, -0.336, 7.065], [-2.811, 7.554, 7.065], [-7.463, 10.576, 7.065], [-9.207, 7.89, 7.065], [-10.952, 5.204, 7.065], [-12.696, 2.518, 7.065], [-4.264, 10.408, 7.065]]}}, {"contact_thickness": "5 planes", "contact_strains": [0.0055, 0.0055], "area_A2": 186.55, "weight": 0.5, "values": {"electron_barrier_eV": 0.762, "hole_barrier_eV": 0.708, "work_function_of_slab_underside_eV": 4.552, "vacuum_level_change_on_adding_sheet_eV": -0.269, "rigid_work_of_separation_J_per_m2": 1.708, "spacing_between_outer_planes_A": 2.583}, "largest_force_eV_per_A": 0.035, "structure_from_learned_potential": {"cell_A": [[-4.071, 14.101, 0.0], [-10.177, -10.576, 0.0], [0.0, 0.0, 28.476]], "symbols": ["Sb", "Sb", "Sb", "Sb", "Sb", "Sb", "Sb", "Sb", "Sb", "Sb", "Sb", "Sb", "Sb", "Sb", "Sb", "Sb", "Sb", "Sb", "Sb", "Sb", "Sb", "Sb", "Sb", "Sb", "Sb", "Sb", "Hf", "Hf", "Hf", "Hf", "Hf", "Hf", "Hf", "Hf", "Hf", "Hf", "Hf", "Hf", "Hf", "Hf", "Hf", "Hf", "Hf", "Hf", "Hf", "Hf", "Hf", "Hf", "Hf", "Hf", "Hf", "Hf", "Hf", "Hf", "Hf", "Hf", "Hf", "Hf", "Hf", "Hf", "Hf", "Hf", "Hf", "Hf", "Hf", "Hf", "Hf", "Hf", "Hf", "Hf", "Hf", "Hf", "Hf", "Hf", "Hf", "Hf", "Hf", "Hf", "Hf", "Hf", "Hf", "Hf", "Hf", "Hf", "Hf", "Hf", "Hf", "Hf", "Hf", "Hf", "Hf", "Hf", "Hf", "Hf", "Hf", "Hf", "Hf", "Hf", "Hf", "Hf", "Hf", "Hf", "Hf", "Hf", "Hf", "Hf", "Hf", "Hf", "Hf", "Hf", "Hf", "Hf", "Hf", "Hf", "Hf", "Hf", "Hf", "Hf", "Hf", "Hf", "Hf", "Hf", "Hf", "Hf", "Hf", "Hf", "Hf", "Hf", "Hf", "Hf", "Hf"], "positions_A": [[-20.762, -5.224, 19.551], [-18.724, -4.222, 21.383], [-22.768, -1.66, 19.53], [-20.753, -0.794, 21.344], [-24.905, 2.051, 19.634], [-22.713, 3.026, 21.16], [-18.773, -1.853, 19.612], [-16.79, -0.412, 21.314], [-20.679, 1.683, 19.588], [-18.695, 3.087, 21.212], [-22.791, 5.42, 19.545], [-20.654, 6.445, 21.262], [-16.645, 1.947, 19.561], [-14.605, 3.167, 21.344], [-18.446, 5.415, 19.578], [-16.371, 6.63, 21.364], [-20.663, 8.838, 19.718], [-18.641, 10.122, 21.476], [-12.648, 2.024, 19.547], [-10.639, 3.074, 21.325], [-14.488, 5.413, 19.524], [-12.514, 6.577, 21.344], [-16.54, 8.988, 19.717], [-14.508, 10.191, 21.343], [-18.765, 12.508, 19.747], [-16.793, 13.852, 21.387], [0.018, -0.028, 17.064], [-1.49, 2.87, 17.022], [-3.181, 0.178, 17.021], [-4.919, -2.523, 17.023], [-6.655, -5.223, 17.025], [-8.429, -7.889, 17.101], [-2.926, 5.7, 16.958], [-4.666, 3.047, 16.978], [-6.396, 0.348, 17.023], [-8.148, -2.376, 17.028], [-9.925, -5.058, 16.978], [-4.348, 8.54, 16.947], [-6.094, 5.889, 16.955], [-7.846, 3.223, 16.991], [-9.614, 0.481, 17.013], [-11.348, -2.217, 16.972], [-5.776, 11.383, 16.98], [-7.524, 8.725, 16.969], [-9.262, 6.069, 17.021], [-11.04, 3.356, 17.075], [-12.781, 0.61, 17.007], [-1.648, -0.839, 14.537], [-3.101, 2.014, 14.537], [-4.846, -0.672, 14.537], [-6.59, -3.357, 14.537], [-8.335, -6.043, 14.537], [-10.08, -8.729, 14.537], [-4.555, 4.868, 14.537], [-6.3, 2.182, 14.537], [-8.044, -0.504, 14.537], [-9.789, -3.19, 14.537], [-11.533, -5.875, 14.537], [-6.009, 7.722, 14.537], [-7.754, 5.036, 14.537], [-9.498, 2.35, 14.537], [-11.243, -0.336, 14.537], [-2.811, 7.554, 14.537], [-7.463, 10.576, 14.537], [-9.207, 7.89, 14.537], [-10.952, 5.204, 14.537], [-12.696, 2.518, 14.537], [-4.264, 10.408, 14.537], [0.0, 0.0, 11.987], [-1.454, 2.854, 11.987], [-3.198, 0.168, 11.987], [-4.943, -2.518, 11.987], [-6.688, -5.204, 11.987], [-8.432, -7.89, 11.987], [-2.908, 5.708, 11.987], [-4.652, 3.022, 11.987], [-6.397, 0.336, 11.987], [-8.141, -2.35, 11.987], [-9.886, -5.036, 11.987], [-4.361, 8.561, 11.987], [-6.106, 5.875, 11.987], [-7.85, 3.19, 11.987], [-9.595, 0.504, 11.987], [-11.34, -2.182, 11.987], [-5.815, 11.415, 11.987], [-7.56, 8.729, 11.987], [-9.304, 6.043, 11.987], [-11.049, 3.357, 11.987], [-12.793, 0.672, 11.987], [-1.648, -0.839, 9.419], [-3.101, 2.014, 9.419], [-4.846, -0.672, 9.419], [-6.59, -3.357, 9.419], [-8.335, -6.043, 9.419], [-10.08, -8.729, 9.419], [-4.555, 4.868, 9.419], [-6.3, 2.182, 9.419], [-8.044, -0.504, 9.419], [-9.789, -3.19, 9.419], [-11.533, -5.875, 9.419], [-6.009, 7.722, 9.419], [-7.754, 5.036, 9.419], [-9.498, 2.35, 9.419], [-11.243, -0.336, 9.419], [-2.811, 7.554, 9.419], [-7.463, 10.576, 9.419], [-9.207, 7.89, 9.419], [-10.952, 5.204, 9.419], [-12.696, 2.518, 9.419], [-4.264, 10.408, 9.419], [0.0, 0.0, 7.0], [-1.454, 2.854, 7.0], [-3.198, 0.168, 7.0], [-4.943, -2.518, 7.0], [-6.688, -5.204, 7.0], [-8.432, -7.89, 7.0], [-2.908, 5.708, 7.0], [-4.652, 3.022, 7.0], [-6.397, 0.336, 7.0], [-8.141, -2.35, 7.0], [-9.886, -5.036, 7.0], [-4.361, 8.561, 7.0], [-6.106, 5.875, 7.0], [-7.85, 3.19, 7.0], [-9.595, 0.504, 7.0], [-11.34, -2.182, 7.0], [-5.815, 11.415, 7.0], [-7.56, 8.729, 7.0], [-9.304, 6.043, 7.0], [-11.049, 3.357, 7.0], [-12.793, 0.672, 7.0]]}, "structure_after_dft": {"cell_A": [[-4.071, 14.101, 0.0], [-10.177, -10.576, 0.0], [0.0, 0.0, 28.476]], "symbols": ["Sb", "Sb", "Sb", "Sb", "Sb", "Sb", "Sb", "Sb", "Sb", "Sb", "Sb", "Sb", "Sb", "Sb", "Sb", "Sb", "Sb", "Sb", "Sb", "Sb", "Sb", "Sb", "Sb", "Sb", "Sb", "Sb", "Hf", "Hf", "Hf", "Hf", "Hf", "Hf", "Hf", "Hf", "Hf", "Hf", "Hf", "Hf", "Hf", "Hf", "Hf", "Hf", "Hf", "Hf", "Hf", "Hf", "Hf", "Hf", "Hf", "Hf", "Hf", "Hf", "Hf", "Hf", "Hf", "Hf", "Hf", "Hf", "Hf", "Hf", "Hf", "Hf", "Hf", "Hf", "Hf", "Hf", "Hf", "Hf", "Hf", "Hf", "Hf", "Hf", "Hf", "Hf", "Hf", "Hf", "Hf", "Hf", "Hf", "Hf", "Hf", "Hf", "Hf", "Hf", "Hf", "Hf", "Hf", "Hf", "Hf", "Hf", "Hf", "Hf", "Hf", "Hf", "Hf", "Hf", "Hf", "Hf", "Hf", "Hf", "Hf", "Hf", "Hf", "Hf", "Hf", "Hf", "Hf", "Hf", "Hf", "Hf", "Hf", "Hf", "Hf", "Hf", "Hf", "Hf", "Hf", "Hf", "Hf", "Hf", "Hf", "Hf", "Hf", "Hf", "Hf", "Hf", "Hf", "Hf", "Hf", "Hf", "Hf"], "positions_A": [[-20.752, -5.226, 19.482], [-18.782, -4.071, 21.28], [-22.688, -1.759, 19.476], [-20.708, -0.662, 21.212], [-24.807, 1.829, 19.542], [-22.732, 3.02, 21.076], [-18.651, -1.7, 19.552], [-16.612, -0.362, 21.265], [-20.663, 1.804, 19.441], [-18.622, 3.113, 21.124], [-22.872, 5.406, 19.481], [-20.856, 6.535, 21.208], [-16.573, 1.964, 19.513], [-14.54, 3.152, 21.271], [-18.654, 5.452, 19.513], [-16.495, 6.538, 21.269], [-20.737, 8.91, 19.641], [-18.668, 10.049, 21.374], [-12.612, 1.954, 19.49], [-10.651, 3.089, 21.268], [-14.527, 5.414, 19.47], [-12.534, 6.518, 21.272], [-16.597, 8.896, 19.634], [-14.489, 9.952, 21.251], [-18.668, 12.444, 19.696], [-16.646, 13.763, 21.275], [0.008, -0.021, 17.036], [-1.489, 2.874, 16.97], [-3.21, 0.162, 16.996], [-4.926, -2.529, 16.958], [-6.668, -5.191, 16.986], [-8.436, -7.884, 17.074], [-2.942, 5.732, 16.875], [-4.666, 3.042, 16.894], [-6.392, 0.355, 16.976], [-8.166, -2.353, 16.974], [-9.93, -5.02, 16.953], [-4.367, 8.538, 16.868], [-6.078, 5.893, 16.872], [-7.821, 3.211, 16.957], [-9.597, 0.48, 16.972], [-11.351, -2.197, 16.868], [-5.812, 11.37, 16.924], [-7.534, 8.735, 16.874], [-9.271, 6.072, 16.961], [-11.045, 3.353, 17.041], [-12.792, 0.62, 16.928], [-1.648, -0.839, 14.533], [-3.101, 2.014, 14.533], [-4.846, -0.672, 14.533], [-6.59, -3.357, 14.533], [-8.335, -6.043, 14.533], [-10.08, -8.729, 14.533], [-4.555, 4.868, 14.533], [-6.3, 2.182, 14.533], [-8.044, -0.504, 14.533], [-9.789, -3.19, 14.533], [-11.533, -5.875, 14.533], [-6.009, 7.722, 14.533], [-7.754, 5.036, 14.533], [-9.498, 2.35, 14.533], [-11.243, -0.336, 14.533], [-2.811, 7.554, 14.533], [-7.463, 10.576, 14.533], [-9.207, 7.89, 14.533], [-10.952, 5.204, 14.533], [-12.696, 2.518, 14.533], [-4.264, 10.408, 14.533], [0.0, 0.0, 12.015], [-1.454, 2.854, 12.015], [-3.198, 0.168, 12.015], [-4.943, -2.518, 12.015], [-6.688, -5.204, 12.015], [-8.432, -7.89, 12.015], [-2.908, 5.708, 12.015], [-4.652, 3.022, 12.015], [-6.397, 0.336, 12.015], [-8.141, -2.35, 12.015], [-9.886, -5.036, 12.015], [-4.361, 8.561, 12.015], [-6.106, 5.875, 12.015], [-7.85, 3.19, 12.015], [-9.595, 0.504, 12.015], [-11.34, -2.182, 12.015], [-5.815, 11.415, 12.015], [-7.56, 8.729, 12.015], [-9.304, 6.043, 12.015], [-11.049, 3.357, 12.015], [-12.793, 0.672, 12.015], [-1.648, -0.839, 9.447], [-3.101, 2.014, 9.447], [-4.846, -0.672, 9.447], [-6.59, -3.357, 9.447], [-8.335, -6.043, 9.447], [-10.08, -8.729, 9.447], [-4.555, 4.868, 9.447], [-6.3, 2.182, 9.447], [-8.044, -0.504, 9.447], [-9.789, -3.19, 9.447], [-11.533, -5.875, 9.447], [-6.009, 7.722, 9.447], [-7.754, 5.036, 9.447], [-9.498, 2.35, 9.447], [-11.243, -0.336, 9.447], [-2.811, 7.554, 9.447], [-7.463, 10.576, 9.447], [-9.207, 7.89, 9.447], [-10.952, 5.204, 9.447], [-12.696, 2.518, 9.447], [-4.264, 10.408, 9.447], [0.0, 0.0, 7.088], [-1.454, 2.854, 7.088], [-3.198, 0.168, 7.088], [-4.943, -2.518, 7.088], [-6.688, -5.204, 7.088], [-8.432, -7.89, 7.088], [-2.908, 5.708, 7.088], [-4.652, 3.022, 7.088], [-6.397, 0.336, 7.088], [-8.141, -2.35, 7.088], [-9.886, -5.036, 7.088], [-4.361, 8.561, 7.088], [-6.106, 5.875, 7.088], [-7.85, 3.19, 7.088], [-9.595, 0.504, 7.088], [-11.34, -2.182, 7.088], [-5.815, 11.415, 7.088], [-7.56, 8.729, 7.088], [-9.304, 6.043, 7.088], [-11.049, 3.357, 7.088], [-12.793, 0.672, 7.088]]}}], "notes_on_the_results": {"notes": ["the sheet is chemically bound, by over 1 J/m², so mixed states may lie in its gap, and the barriers only say where the free sheet's edges would lie"]}, "run_times": ["starting structure from the learned potential PET-MAD, 2 runs (110 to 131 atoms): 66 to 69 s each on 16 vCPUs (AMD EPYC).", "r²SCAN+rVV10 relaxation in our DFT code, 2 runs (110 to 131 atoms): 1,192 to 4,194 s each on 60 vCPUs (AMD EPYC).", "r²SCAN+rVV10 single point in our DFT code, 2 runs (110 to 131 atoms): 465 to 1,248 s each on 60 vCPUs (Intel Xeon).", "r²SCAN+rVV10 single points on the whole and its two parts in our DFT code (110 atoms): 1,645 s on 60 vCPUs (Intel Xeon).", "r²SCAN+rVV10 single points on the whole and its two parts in our DFT code (131 atoms): 590 s on 60 vCPUs (AMD EPYC)."]}